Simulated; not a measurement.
{"formula": "LaSc4Si4", "space_group": "P2_12_12_1", "property": "relaxed structure and formation energy", "method": {"name": "r²SCAN", "program": "dft", "known_error": "On alloys and other crystals with few anions or none in our tests, it missed measured formation enthalpies by 0.05 eV per atom and volumes by 1.5% on average. Its competing phases and elements may have used any of our builds. Put on one zero, their energies agreed within 0.13 meV per atom in nine of ten, but about one magnetic run in fifty ended in another state."}, "notes": ["A learned potential took the relaxation's first steps, and DFT finished it. No distortion of lower symmetry was looked for, except any that an order of spins or orbitals brings, so the crystal may be unstable against one.", "The hull is built from a list of measured and predicted phases of these elements, in the same method. Most of those were relaxed by a learned potential and then loosely by DFT, which in a few left the potential's cell as it was.", "In our tests the cohesive energies of 22 transition metals missed by 0.4 eV per atom on average, and a compound carries its elements' errors in proportion.", "The states at the Fermi level are averaged over about 0.1 eV.", "A label such as Sc1 counts that element's sites, in the structure's order.", "The formation energy is relative to double hcp La, hcp Sc (ferromagnetic in r²SCAN, unlike the real metal; the moments lower that metal by about 40 meV per Sc atom) and diamond Si.", "Our list of phases has no other structure of this formula, so none was compared."], "caution": "Some of these results are doubtful; see the notes after them.", "values": {"formation_energy_eV_per_atom": -0.814, "energy_above_hull_meV_per_atom": 28, "cohesive_energy_eV_per_atom": 5.12, "band_gap_eV": 0.0, "states_at_fermi_level_per_eV_per_atom": 0.72, "unenhanced_sommerfeld_coefficient_mJ_per_K2_per_mol_of_atoms": 1.69, "density_g_per_cm3": 3.84, "volume_Å3_per_atom": 20.73, "magnetic_order": "ferromagnetic", "kind_of_order_is_decided_in_this_method": false, "net_moment_μB_per_formula_unit": 1.17, "dimensions_of_bonding": 3, "is_polar": false, "nearest_neighbours_Å": {"Si–Si": 2.42, "Sc–Si": 2.71, "La–Si": 2.96}, "neighbours": {"La": "7 Si at 2.96 to 3.33 Å and 10 Sc at 3.47 to 3.91 Å", "Sc1": "6 Si at 2.71 to 2.83 Å, 3 Sc (1 at 3.21, 1 at 3.22 and 1 at 3.50 Å) and 2 La at 3.56 and 3.59 Å", "Sc2": "6 Si at 2.76 to 2.88 Å, 7 Sc at 3.23 to 3.80 Å and 1 La at 3.70 Å", "Sc3": "6 Si at 2.82 to 2.99 Å, 6 Sc at 3.21 to 3.31 Å and 2 La at 3.47 and 3.52 Å", "Sc4": "6 Si at 2.84 to 3.03 Å, 5 Sc at 3.30 to 3.76 Å and 3 La (1 at 3.66, 1 at 3.85 and 1 at 3.89 Å) [1 more Si at 3.86 Å]", "Si1 and Si2": "1 Si at 2.42 to 2.54 Å, 6 Sc at 2.71 to 3.03 Å and 2 La at 3.04 to 3.33 Å", "Si3": "1 Si at 2.42 Å, 5 Sc at 2.76 to 2.87 Å and 2 La at 2.96 and 3.09 Å", "Si4": "1 Si at 2.54 Å, 7 Sc at 2.72 to 2.99 Å and 1 La at 3.14 Å"}, "lowest_mixture_of_other_formulas": [{"formula": "La2Sc3Si4", "space_group": "Pnma", "share_of_atoms": 0.5, "formation_energy_eV_per_atom": -0.841, "structure_is_by_analogy": true}, {"formula": "ScSi", "space_group": "Cmcm", "share_of_atoms": 0.278, "formation_energy_eV_per_atom": -0.87, "structure_is_from": "the Materials Project"}, {"formula": "Sc5Si3", "space_group": "P6_3/mcm", "share_of_atoms": 0.222, "formation_energy_eV_per_atom": -0.81, "structure_is_from": "the Materials Project"}], "energy_above_that_mixture_meV_per_atom": 28}, "structure": {"cell": {"a": 7.199, "b": 7.387, "c": 14.036}, "sites": [["La", "4a", 0.2293, 0.1747, 0.1591], ["Sc", "4a", 0.0658, 0.6709, 0.878], ["Sc", "4a", 0.0704, 0.6777, 0.127], ["Sc", "4a", 0.1032, 0.5027, 0.5013], ["Sc", "4a", 0.2161, 0.1847, 0.8594], ["Si", "4a", 0.0187, 0.3746, 0.0035], ["Si", "4a", 0.0921, 0.4578, 0.7116], ["Si", "4a", 0.122, 0.4834, 0.2972], ["Si", "4a", 0.231, 0.1173, 0.4978]], "relaxed_in": "r²SCAN", "before_relaxation": {"source": "a guess, made by putting other elements into another crystal's structure, and relaxing or resizing it with learned potentials", "space_group": "P2_12_12_1", "cell": {"a": 7.179, "b": 7.393, "c": 14.046}, "sites": [["La", "4a", 0.2293, 0.1744, 0.1585], ["Sc", "4a", 0.0626, 0.6692, 0.876], ["Sc", "4a", 0.0712, 0.6795, 0.1296], ["Sc", "4a", 0.105, 0.5032, 0.5019], ["Sc", "4a", 0.2155, 0.1846, 0.857], ["Si", "4a", 0.0175, 0.3782, 0.0037], ["Si", "4a", 0.09, 0.4587, 0.711], ["Si", "4a", 0.1217, 0.4819, 0.2984], ["Si", "4a", 0.2308, 0.119, 0.4959]]}}, "notes_on_the_results": {"notes": ["The relaxed crystal is itself among the listed phases, one built by analogy with a form of NdSc₄Si₄.", "The magnetic order is undecided, since the lowest states are too close to rank with confidence. DFT often gives a metal weak moments that the real one lacks, so this one's may not be real."]}, "run_times": {"relaxation_and_ground_state": ["The learned potential PET-MAD, first guess at the structure, which DFT may not use (36 atoms): 12 s on 4 vCPUs (AMD EPYC).", "r²SCAN single point, 20 runs: from 9 s (36 atoms, 48 k-points, light settings) to 14 min (72 atoms, 24 k-points, spin-polarised, light settings) on 16 vCPUs, summing to 77 min.", "r²SCAN relaxation, 2 runs (36 atoms): 68 s (72 k-points, 5 steps) and 4.8 min (75 k-points, spin-polarised, 6 steps) on 16 vCPUs (Intel Xeon).", "r²SCAN single point with band energies (36 atoms, 144 k-points, bands at 94 k-points, spin-polarised): 2.5 min on 16 vCPUs (AMD EPYC).", "Together these used 23 vCPU-hours."]}}